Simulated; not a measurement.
{"formula": "CuAu4Zn2Al", "space_group": "R-3m", "property": "Mössbauer parameters", "of": {"nucleus": "197Au"}, "method": {"name": "r²SCAN", "program": "dft", "known_error": "Those of linear gold(I) were 11 to 38% too small, and those of square-planar gold(III) up to 1.9 mm/s off, most of all where the measured one is near zero."}, "notes": ["Spin–orbit coupling is left out, which can move the gradients at and beside Au. In our tests it moved some heavy elements' by next to nothing, and Bi's in Bi₂Se₃ by over half."], "caution": "Some of these results are doubtful; see the notes after them.", "values": {"sites": {"Au1": {"isomer_shift_mm_per_s": null, "quadrupole_splitting_mm_per_s": -0.26, "Vzz_1e21_V_per_m2": -2.43, "asymmetry": 0, "Vzz_axis": "along c (along its bonds to Cu and Zn)"}, "Au2": {"isomer_shift_mm_per_s": null, "quadrupole_splitting_mm_per_s": 0.28, "Vzz_1e21_V_per_m2": 2.66, "asymmetry": 0, "Vzz_axis": "along c (along its bonds to Al and Zn)"}}}, "structure": {"cell": {"a": 4.43, "c": 21.767}, "sites": [["Cu", "3a", 0, 0, 0], ["Au", "6c", 0, 0, 0.1268], ["Au", "6c", 0, 0, 0.3771], ["Zn", "6c", 0, 0, 0.2543], ["Al", "3b", 0, 0, 0.5]], "relaxed_in": "r²SCAN", "starting_structure": "a calculated one from the Alexandria database"}, "ground_state": {"method": "r²SCAN", "program": "dft", "energy_above_hull_meV_per_atom": 23, "magnetic_order": "none"}, "notes_on_the_results": {"notes": ["The parameters are for atoms at rest. Velocities are for the γ ray of 77.3 keV. The splitting has the sign of eQVzz, for the ground level's tabulated quadrupole moment Q of +547 mb (Stone, IAEA, INDC(NDS)-0833, 2021). A site's number counts its element's sites in the structure's order.", "At Au1 the isomer shift comes out as +2.31 mm/s.", "At Au1, a coarser mesh of k-points changes the quadrupole splitting by 0.06 mm/s.", "At Au2 the isomer shift comes out as +2.06 mm/s.", "At Au2, a coarser mesh of k-points changes the quadrupole splitting by 0.02 mm/s.", "By Löwdin's projections in the DFT code, Au1's d orbitals hold 9.71 electrons, and dxy + dx²−y² − (dxz + dyz)/2 − dz² is −0.04, with z along the axis of Vzz; Au2's d orbitals hold 9.75 electrons, and dxy + dx²−y² − (dxz + dyz)/2 − dz² is +0.03, with z along the axis of Vzz. These counts move charge from anions to cations, so they compare only between sites with like neighbours, and to about 0.03 electron. A positive imbalance makes Vzz more positive, but uneven p orbitals, which aren't counted, often outweigh it.", "The isomer shift is against a source in Pt, from the density at the nucleus by a straight line that is fitted to the measured shifts of 12 sites. It misses those by nearly a fifth of their range, so the shift isn't given as a value."]}, "run_times": {"this_property": ["r²SCAN single point with electric field gradients (8 atoms, 4,000 k-points): 3.2 min on 4 vCPUs (Intel Xeon).", "r²SCAN single point with electric field gradients on a coarser k-mesh as a check (8 atoms, 1,372 k-points): 36 s on 4 vCPUs (Intel Xeon).", "r²SCAN single point (8 atoms, 864 k-points): 21 s on 4 vCPUs (AMD EPYC).", "Together these used 17 vCPU-minutes."]}}